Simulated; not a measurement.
{"formula": "Ag3HfF7", "space_group": "Cm", "property": "spontaneous polarisation and its reversal", "method": {"name": "r²SCAN, by the Berry phase along a path from a relaxed non-polar structure, at 0 K", "program": "The DFT code, with our own scripts for that structure, the path, the branch and the barrier", "known_error": "In our tests on 22 ferroelectric phases, the polarisation at 0 K was typically 28% from the one measured at finite temperature and usually too high, by half or more in all five with barriers under 5 meV per atom. At worst it was 6.6 times the measured one in SrBi₂Ta₂O₉ and 3.5 times in Sn₂P₂S₆, or 1.9 and 2.3 times other published values, which we took up only after seeing those misses. No measurement tests the barrier or the field."}, "notes": ["The polarisation by this route is the change from the reference, a non-polar structure halfway to the reversed crystal, on the one branch that the Berry phase follows over 7 points of a path from there to the crystal, which are interpolated and not relaxed. It is the charge that this route carries, and one that moves other atoms, or turns whole molecules, can give another size or the opposite sign.", "The components add as vectors along the cell's oblique axes, and so aren't projections.", "The reference was relaxed with its symmetry held, and is given with its own axes, origin and order of sites.", "The shifts of the crystal's sites run from the reference to the crystal, and are measured from the mean of the F atoms.", "The ideal field comes from the path's steepest slope of the energy against the polarisation, with the whole crystal turning over at once. Real crystals switch at far lower fields, by moving the walls between domains, if they don't break down first.", "Beside a near reference, a far one is taken for the top of the polar well only where a firm path with a low barrier leads to it.", "The values leave out spin–orbit coupling.", "The remaining notes are on the crystal's structure and ground state.", "r²SCAN puts Cu's and Ag's filled d levels too high, so such a compound's gap is typically 1 to 2 eV too narrow, and can close."], "caution": "Some of these results are doubtful; see the notes after them.", "values": {"spontaneous_polarisation_μC_per_cm2": null, "switching_barrier_upper_bound_meV_per_atom": 103, "polar_well_depth_upper_bound_meV_per_atom": 73.8, "ideal_switching_field_upper_bound_MV_per_cm": 121, "polarisation_by_this_route_μC_per_cm2": 32.3, "its_components_along_the_axes_μC_per_cm2": {"a": -10.2, "c": -36.2}, "quanta_between_branches_μC_per_cm2": {"a": 77.9, "c": 63.1}, "shifts_along_the_polarisation_Å": {"Ag1": 0.94, "Ag2": 0.33, "Hf": 0.41, "F1": -0.7, "F2": -0.8, "F3": 0.07, "F4": 0.45, "F5": 0.26}, "reference_band_gap_eV": 1.21, "reference_energy_above_the_crystal_meV_per_atom": 95.0, "reference_structure": {"space_group": "C2/m", "cell": {"a": 8.456, "b": 7.351, "c": 6.584, "beta": 123.5}, "sites": [["Ag", "2a", 0, 0, 0], ["Ag", "4h", 0, 0.2973, 0.5], ["Hf", "2b", 0, 0.5, 0], ["F", "2c", 0, 0, 0.5], ["F", "4i", 0.3191, 0, 0.1089], ["F", "8j", 0.1385, 0.2986, 0.2397]]}}, "structure": {"cell": {"a": 7.723, "b": 7.587, "c": 6.26, "beta": 119.99}, "sites": [["Ag", "2a", 0, 0, 0], ["Ag", "4b", 0.0086, 0.2142, 0.6043], ["Hf", "2a", 0.5547, 0, 0.1056], ["F", "2a", 0.3402, 0, 0.2049], ["F", "2a", 0.6288, 0, 0.8291], ["F", "2a", 0.8664, 0, 0.2779], ["F", "4b", 0.1432, 0.2883, 0.3343], ["F", "4b", 0.364, 0.1878, 0.8619]], "relaxed_in": "r²SCAN", "starting_structure": "a calculated one from the Alexandria database"}, "ground_state": {"method": "r²SCAN", "program": "dft", "energy_above_hull_meV_per_atom": 14, "magnetic_order": "none"}, "notes_on_the_results": {"notes": ["The polarisation is given as this route's and not as the crystal's, since another route gives a different one, and might be the easier if the paths were relaxed.", "The path has a hump, 58% of the way from the crystal to the reference. It may be far smaller or absent on a better path, and another route could be easier. Without the hump, the barrier would be the reference's own height.", "The path has a gap at every point that was calculated.", "The search went on to far references, which take a large shear, or a shift of over 1.2 Å for some atom or 0.56 Å as a root mean square. Their paths' values are printed only for comparison, since a real crystal may well not switch by so long a route.", "A far one, in space group C2/m, lies 73.8 meV per atom above the crystal, which is lower than any near one, and so sets the depth of the polar well. Its unrelaxed path's barrier is 83.7 meV per atom, and it carries 27.9 μC/cm².", "A far one, in space group P-1, lies 68.4 meV per atom above the crystal. Its unrelaxed path's barrier is 411 meV per atom, and it carries 49.1 μC/cm²."]}, "run_times": {"this_property": ["r²SCAN relaxation, 4 runs (11 atoms, 60 k-points): from 33 s (2 steps) to 2.1 min (14 steps) on 4 vCPUs (AMD EPYC), summing to 4.9 min.", "r²SCAN relaxation, 2 runs (11 atoms): 6 s (60 k-points, 2 steps) and 19 s (72 k-points, 14 steps) on 16 vCPUs (AMD EPYC).", "r²SCAN single point, 2 runs (11 atoms): 18 s (245 k-points) and 19 s (224 k-points) on 4 vCPUs (AMD EPYC).", "r²SCAN single point (11 atoms, 280 k-points): 15 s on 16 vCPUs (AMD EPYC).", "r²SCAN single point with band energies, 3 runs (11 atoms, 60 k-points): from 9 s (bands at 115 k-points) to 11 s (bands at 203 k-points) on 16 vCPUs (AMD EPYC), summing to 30 s.", "r²SCAN single point with band energies, 4 runs (11 atoms, 60 k-points): from 8 s (bands at 5 k-points) to 43 s (bands at 15 k-points) on 4 vCPUs (AMD EPYC), summing to 73 s.", "r²SCAN single point with Berry-phase polarisation, 17 runs (11 atoms): from 60 s (6×6×6 k-mesh) to 3.8 min (252 k-points) on 4 vCPUs (AMD EPYC), summing to 36 min.", "r²SCAN single point with Berry-phase polarisation, 10 runs (11 atoms, 6×6×6 k-mesh): 32 to 40 s each on 16 vCPUs (AMD EPYC), summing to 6.0 min.", "The learned potential PET-OMat, screening of polarisation-switching paths (11 atoms, 2 paths): 20 s on 4 vCPUs (Intel Xeon).", "Together these used 4.8 vCPU-hours."]}}